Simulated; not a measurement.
{"formula": "NdBiI6", "space_group": "C2", "property": "refractive index and optical absorption", "method": {"name": "r²SCAN+rVV10 by independent particles, moved to HSE06's gap, without excitons, local fields, phonons or spin–orbit coupling", "program": "Our DFT code (and our DFT code for the ground state's spin–orbit coupling)", "known_error": "We have no test with 4f electrons held in the core, and in our tests on 54 other crystals with direct gaps over 1.2 eV, it missed the refractive index measured below the gap by 3% on average."}, "notes": ["The onsets share the error of HSE06's gap. In our tests on 56 compounds of Tl, Pb or Bi, HSE06 without spin–orbit coupling missed the measured gap by 0.5 eV on average, and was usually too wide.", "Coordinates of k are in the reciprocal axes of the conventional cell.", "The remaining notes are on the crystal's structure and ground state.", "Nd is calculated as trivalent, with its 4f electrons held in the core, so their moment and levels are left out. Its PAW file is pslibrary's, regenerated with an added f projector that was set by agreement with VASP.", "Without spin–orbit coupling, the gap in r²SCAN+rVV10 of a compound of Pb, Bi or Po can be far wider than the real one, as it is in PbTe and Bi₂Te₃.", "With spin–orbit coupling a gap in r²SCAN+rVV10 is usually too narrow, so it needn't be nearer the real one than the gap without."], "values": {"refractive_index_at_long_wavelengths": 2.31, "electronic_permittivity": 5.33, "refractive_index_at_589_nm": 2.48, "refractive_index_at_589_nm_by_polarisation": {"perpendicular to the ab plane": 2.44, "along b": 2.49, "along a": 2.49}, "birefringence_at_long_wavelengths": 0.035, "birefringence_at_589_nm": 0.049, "abbe_number": 10, "onset_of_direct_absorption_at_1_per_μm_eV": 3.69, "onset_above_band_gap_eV": 0.21, "onset_of_direct_absorption_at_10_per_μm_eV": 3.77, "direct_absorption_at_589_nm_per_μm": 0, "efficiency_of_an_ideal_solar_cell_0.5_μm_thick_by_direct_absorption_percent": 0.6}, "structure": {"cell": {"a": 7.643, "b": 13.224, "c": 7.45, "beta": 109.84}, "sites": [["Nd", "2a", 0, 0, 0], ["Bi", "2a", 0, 0.3333, 0], ["I", "4c", 0.2465, 0.1682, 0.2588], ["I", "4c", 0.2454, 0.3337, 0.7459], ["I", "4c", 0.2505, 0.9977, 0.7449]], "relaxed_in": "r²SCAN+rVV10", "starting_structure": "a calculated one from the Open Quantum Materials Database"}, "ground_state": {"method": "r²SCAN+rVV10", "program": "Our DFT code, and our DFT code for spin–orbit coupling", "energy_above_hull_meV_per_atom": 26, "magnetic_order_without_4f_moments": "none"}, "notes_on_the_results": {"notes": ["Every transition is moved up by 0.52 eV, which makes the least direct gap 3.66 eV, as in HSE06. The band gap in HSE06 is 3.48 eV, and without phonons nothing is absorbed between the two.", "The transition across r²SCAN+rVV10's least direct gap, at the zone-boundary point k = (0, 1, 0), is weak: its Kane energy 2|p|²/m is 0.07 eV, as a mean over polarisations. The first transition at that point whose mean Kane energy is 1 eV or more lies 0.23 eV higher.", "The polarisations' onsets lie close together: their spread, from where one reaches 1 per μm to where all do, is 0.07 eV.", "Up to 11 eV, the mean ε₂, smoothed by 0.1 eV, has peaks of 13 at 4.1 eV, 4.1 at 6.8 eV and 4.3 at 9.2 eV.", "The mean indices, the absorption, its onsets and the efficiency are from n and k averaged over the three principal polarisations, whose permittivities are the eigenvalues of the complex tensor. The electronic permittivity is the mean of those eigenvalues in the static limit, and so needn't be the mean index squared.", "Local fields would lower the index and the absorption most for light polarised perpendicular to its layers. In our tests on four layered semiconductors, that index less the one within the layers was 0.2 to 0.6 too high, so a large birefringence may be half the real one, and a small one many times too small or of the wrong sign. If p, d or f levels of Bi and I form a band edge, spin–orbit coupling mixes them, which can brighten a weak or forbidden transition, though not one that parity forbids. The 4f electrons of Nd are held in the core, so every transition from or to them is missing, and the real crystal can absorb light below these onsets.", "Spin–orbit coupling, which is left out, narrows the least direct gap by an estimated 1.02 eV, and may move the onsets by as much. The Abbe number would be lower, with the edge so near to blue light. A solar cell's efficiency could be far from this one. That estimate is from r²SCAN's gaps with and without the coupling, in our DFT code.", "The remaining notes are on the crystal's structure and ground state.", "The earlier builds can't add it with PAW files that hold 4f electrons in the core. The two runs' gaps are 2.06 eV with the coupling and 3.04 eV without it, and the gap that is given adds that change to the ground state's own."]}, "run_times": {"this_property": ["Our DFT code, HSE06 single point with band energies (8 atoms, 20 k-points, bands at 7 k-points): 2.6 min on 16 vCPUs (Intel Xeon).", "Our DFT code, r²SCAN+rVV10 single point with independent-particle optics (8 atoms, 60 k-points, 128 bands, k·p interpolation between the k-points): 3.4 min on 4 vCPUs (Intel Xeon).", "Our DFT code, r²SCAN+rVV10 single point with independent-particle optics (8 atoms, 60 k-points, 1 k-point for the optics, 28 empty bands): 2.0 min on 4 vCPUs (Intel Xeon).", "Together these used 63 vCPU-minutes."]}}